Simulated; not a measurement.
{"formula": "Na2OsBr6", "space_group": "P2_1/c", "property": "altermagnetism and spin splitting", "method": {"name": "r²SCAN+rVV10", "program": "dft", "known_error": "Its classing of a given order agreed with a second analysis for all 137 antiferromagnets in our tests, so it is as sure as the calculated order and structure."}, "notes": ["In the calculated order, spins are parallel out to 6.80 Å, and opposed in half of the Os–Os pairs at 6.89 Å and in 2/3 at 7.11 Å. The real crystal's pattern can be another.", "The values leave out spin–orbit coupling.", "The remaining notes are on the crystal's structure and ground state.", "Without a U, the gap in r²SCAN+rVV10 of a compound with moments on an open d shell can be several times too narrow.", "The magnetic orders were compared without spin–orbit coupling, which is strong on Os, and can change which is lowest.", "r²SCAN+rVV10 can choose the wrong magnetic order, or give one to a crystal that really has none."], "caution": "The crystal's structure or ground state is in some doubt; see the notes after the results.", "structure": {"cell": {"a": 6.8, "b": 7.118, "c": 11.806, "beta": 122.62}, "sites": [["Na", "4e", 0.3045, 0.1004, 0.7681], ["Os", "2a", 0, 0, 0], ["Br", "4e", 0.1163, 0.0207, 0.2399], ["Br", "4e", 0.2227, 0.7039, 0.0506], ["Br", "4e", 0.3551, 0.1879, 0.0571]], "relaxed_in": "r²SCAN+rVV10", "starting_structure": "a calculated one from the Alexandria database"}, "values": {"is_altermagnet": false, "largest_spin_moment_within_a_sphere_μB": 1.24, "best_other_order_less_best_altermagnet_meV_per_magnetic_atom": -4.1}, "ground_state": {"method": "r²SCAN+rVV10", "program": "dft", "energy_above_hull_meV_per_atom": 7, "magnetic_order": "antiferromagnetic"}, "notes_on_the_results": {"notes": ["It isn't an altermagnet, since a translation takes one spin's atoms to the other's, which makes the two spins' bands the same at every k-point. Of the orders that were searched, the best altermagnet lies 4.1 meV per Os higher. That compares the best order of each sort on the structure and k-points of the search's rougher runs, and so leaves out what each gains by relaxing.", "The remaining notes are on the crystal's structure and ground state.", "By the formula's charges, its Os has four 5d electrons, and in an octahedron spin–orbit coupling usually leaves such an ion with no moment (J = 0). So the real crystal may well have no moments on Os, and no order of them. In our tests K₂OsBr₆ and Ba₂YIrO₆ kept their moments even with the coupling, though both are really non-magnetic (Warzanowski et al., doi:10.1103/PhysRevB.108.125120, 2023; and Hammerath et al., arXiv:1707.06027, 2017)."]}}